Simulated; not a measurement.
{"formula": "Mn3FeN4", "space_group": "I-42m", "property": "relaxed structure and formation energy", "method": {"name": "r²SCAN", "program": "dft", "known_error": "On magnetic metals in our tests, it missed measured formation enthalpies by 0.08 eV per atom and volumes by 2% on average. Its competing phases and elements may have used one too. Put on one zero, their energies agreed within 0.13 meV per atom in nine of ten, but about one magnetic run in fifty ended in another state."}, "notes": ["A learned potential took the relaxation's first steps, and DFT finished it. No distortion of lower symmetry was looked for, except any that an order of spins or orbitals brings, so the crystal may be unstable against one.", "The hull is built from a list of measured and predicted phases of these elements, in the same method. Most of those were relaxed by a learned potential and then loosely by DFT, which in a few left the potential's cell as it was.", "In our tests the cohesive energies of 22 transition metals missed by 0.4 eV per atom on average, and a compound carries its elements' errors in proportion.", "The states at the Fermi level are averaged over about 0.1 eV.", "A label such as Mn1 counts that element's sites, in the structure's order.", "Our list of phases has no other structure of this formula, so none was compared.", "r²SCAN can give a metal moments that are too large, or that the real one lacks, and can choose the wrong order.", "r²SCAN's large moments on Mn made several metals' volumes over 5% too large in our tests."], "structure": {"cell": {"a": 4.427, "c": 8.998}, "sites": [["Mn", "2a", 0, 0, 0], ["Mn", "4d", 0, 0.5, 0.25], ["Fe", "2b", 0, 0, 0.5], ["N", "8i", 0.252, 0.252, 0.377]], "relaxed_in": "r²SCAN", "before_relaxation": {"source": "a calculated one from the Alexandria database", "space_group": "I-42m", "cell": {"a": 4.282, "c": 8.568}, "sites": [["Mn", "2a", 0, 0, 0], ["Mn", "4d", 0, 0.5, 0.25], ["Fe", "2b", 0, 0, 0.5], ["N", "8i", 0.2497, 0.2497, 0.3765]]}}, "values": {"formation_energy_eV_per_atom": -0.409, "energy_above_hull_meV_per_atom": 69, "cohesive_energy_eV_per_atom": 4.6, "band_gap_eV": 0.0, "states_at_fermi_level_per_eV_per_atom": 0.21, "unenhanced_sommerfeld_coefficient_mJ_per_K2_per_mol_of_atoms": 0.48, "density_g_per_cm3": 5.21, "volume_Å3_per_atom": 11.02, "magnetic_order": "ferrimagnetic", "kind_of_order_is_decided_in_this_method": true, "net_moment_μB_per_formula_unit": 7.0, "dimensions_of_bonding": 3, "is_polar": false, "nearest_neighbours_Å": {"Mn–N": 1.91, "Fe–N": 1.93}, "neighbours": {"Mn1": "4 N at 1.91 Å [MnN₄ tetrahedron]", "Mn2": "4 N at 1.94 Å [MnN₄ tetrahedron]", "Fe": "4 N at 1.93 Å [FeN₄ tetrahedron]", "N": "3 Mn (1 at 1.91 and 2 at 1.94 Å) and 1 Fe at 1.93 Å"}, "shortest_distances_of_other_pairs_Å": {"Mn–Mn": 3.13, "Mn–Fe": 3.13}, "lowest_mixture_of_other_formulas": [{"formula": "MnN", "space_group": "Fm-3m", "share_of_atoms": 0.75, "formation_energy_eV_per_atom": -0.587, "structure_is_from": "the Materials Project"}, {"formula": "FeN", "space_group": "F-43m", "share_of_atoms": 0.25, "formation_energy_eV_per_atom": -0.15, "structure_is_from": "the Materials Project"}], "energy_above_that_mixture_meV_per_atom": 69}, "notes_on_the_results": {"notes": ["Through its 4 N, each Mn shares corners with 8 Mn (Mn–N–Mn 108 to 110°) and 4 Fe. Through its 4 N, Fe shares corners with 12 Mn.", "The formation energy is relative to antiferromagnetic δ-Mn (lower in r²SCAN than its usual form), ferromagnetic bcc Fe and N₂ molecules.", "The relaxed crystal is itself among the listed phases, one from Alexandria.", "It has no gap, as the valence and conduction bands overlap, by at least 0.42 eV."]}, "run_times": {"relaxation_and_ground_state": ["The learned potential PET-OMat, first guess at the structure, which DFT may not use (8 atoms): 10 s on 4 vCPUs (AMD EPYC).", "r²SCAN single point (8 atoms, 128 k-points, spin-polarised): 1.8 min on 4 vCPUs (AMD EPYC).", "r²SCAN relaxation, 3 runs (spin-polarised): from 11 s (8 atoms, 432 k-points, 4 steps) to 26 s (16 atoms, 216 k-points, 7 steps) on 16 vCPUs (AMD EPYC), summing to 53 s.", "r²SCAN single point, 7 runs (8 atoms, spin-polarised): from 12 s (600 k-points, light settings) to 31 s (972 k-points) on 4 vCPUs (AMD EPYC), summing to 2.2 min.", "r²SCAN single point, 9 runs (16 atoms, spin-polarised): from 13 s (300 k-points, light settings) to 34 s (504 k-points) on 16 vCPUs (AMD EPYC), summing to 2.7 min.", "r²SCAN single point with band energies, 2 runs (8 atoms, 972 k-points, spin-polarised): 16 s (bands at 210 k-points) and 28 s (bands at 657 k-points) on 16 vCPUs (AMD EPYC).", "r²SCAN single point with band energies, 3 runs (8 atoms, 972 k-points, spin-polarised): from 25 s (bands at 25 k-points) to 27 s (bands at 22 k-points) on 4 vCPUs (AMD EPYC), summing to 77 s.", "Together these used 91 vCPU-minutes."]}}